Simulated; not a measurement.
{"formula": "SrMgP3O2N5", "space_group": "P2_1/c", "property": "point defect", "of": {"defect": "C on O's site", "site": ["O", "4e", 0.2125, 0.0917, 0.1298]}, "method": {"name": "r²SCAN supercell at one k-point, searched from several starting structures in PBEsol, relaxed in VASP, given its energies by single points in our DFT code, corrected for its size, and set against HSE06's band edges", "program": "VASP 6.6.1 for the supercells' structures, with our DFT code for their energies, our DFT code for the band edges and the permittivity, and pydefect 0.10.1 for the correction", "known_error": "Twenty-four acceptors' levels were 0.26 eV from measured ones on average, and mostly too deep; formation energies were 0.5 eV off for Schottky and Frenkel pairs, nearly all in halides, and a like calculation of neutral oxygen vacancies was 0.8 eV off. All those tests but the oxygen vacancies' had VASP's energies for the supercells, and not our DFT code's. The cells weren't relaxed again in our DFT code, which would usually change the energies only slightly."}, "notes": ["The remaining notes are on the crystal's structure and ground state.", "The gap in r²SCAN is typically 20 to 30% too narrow, by our tests."], "caution": "Some of these results are doubtful; see the notes after them.", "values": {"host_band_gap_eV": 5.62, "stable_charges": null, "transition_levels": [{"charges": "+2/+1", "above_valence_band_eV": 1.19, "below_conduction_band_eV": 4.42}, {"charges": "+1/0", "above_valence_band_eV": null, "below_conduction_band_eV": null}, {"charges": "0/-1", "above_valence_band_eV": null, "below_conduction_band_eV": null}, {"charges": "-1/-2", "above_valence_band_eV": 3.42, "below_conduction_band_eV": 2.19}], "formation_energy_with_fermi_level_at_valence_band_top_eV": {"+2": 1.45, "+1": 2.64, "0": null, "-1": 6.36, "-2": 9.78}, "formation_energy_with_fermi_level_in_mid_gap_eV": 3.55, "growth_for_these_energies": {"favours_the_defect": "most", "chemical_potentials_from_elements_at_0_K_eV": {"C": 0.0, "O": -4.18}, "in_equilibrium_with": ["elemental C", "solid SrP₂N₄ from the Materials Project", "solid Mg₄P₆ON₁₂ (structure by analogy)", "solid MgO from the Materials Project", "solid SrP₃ from the Materials Project"]}, "unpaired_electrons": {"+2": 0, "+1": 1, "0": 0, "-1": 1, "-2": 0}}, "structure": {"cell": {"a": 6.942, "b": 6.622, "c": 13.954, "beta": 118.42}, "sites": [["Sr", "4e", 0.0188, 0.2457, 0.3935], ["Mg", "4e", 0.4797, 0.0065, 0.115], ["P", "4e", 0.2242, 0.2406, 0.7102], ["P", "4e", 0.2408, 0.7245, 0.9116], ["P", "4e", 0.4366, 0.5172, 0.1195], ["O", "4e", 0.2125, 0.0917, 0.1298], ["O", "4e", 0.2788, 0.55, 0.4502], ["N", "4e", 0.0142, 0.6997, 0.7992], ["N", "4e", 0.2295, 0.5822, 0.0029], ["N", "4e", 0.3243, 0.0239, 0.6971], ["N", "4e", 0.3911, 0.2046, 0.3381], ["N", "4e", 0.4478, 0.6889, 0.8898]], "relaxed_in": "r²SCAN", "starting_structure": "a calculated one from the Materials Project"}, "ground_state": {"method": "r²SCAN", "program": "our DFT code", "energy_above_hull_meV_per_atom": 0, "magnetic_order": "none"}, "notes_on_the_results": {"notes": ["Charges from +2 to −2 were calculated, in a supercell of 96 atoms whose images lie 9.6 Å apart. There, at one mean-value k-point, away from Γ, VASP relaxed 17 defect structures with PBEsol, and then, with r²SCAN, the best at each charge that the defect held. A relaxation stops, often at its first step in the second functional, once it is predicted to gain under 4 meV more in the first or 8 meV in the second, and that gain is counted. One that runs out of steps may have up to 50 meV left. The size correction (after Kumagai and Oba) uses a static permittivity of 9.3 to 10.6 by axis. Of two sites it is on the one that is lowest at a charge of −2, by 0.73 eV in PBEsol. Its other charges were started only there, and on another site its levels may differ.", "Aligned by the mean electrostatic potential, HSE06's valence-band top lies 0.65 eV below r²SCAN's, and its conduction-band bottom 0.20 eV above r²SCAN's, whose gap is 4.77 eV with the supercell's settings. Unless it is said below, a deep level stays put while those edges move, so its depth changes by that edge's shift.", "The formation energies and levels are from single points in our DFT code with r²SCAN, at the same k-point, on the structures that VASP relaxed: the perfect cell's and the defect's at charges of +2, +1, 0, −1 and −2. The elements' energies are our DFT code's too, as the chemical potentials are. The structures, the spins, the orbitals that decide which states count and the relaxation that follows a capture are VASP's. So are r²SCAN's own gap and band edges above.", "At a charge of −2, it has 1 P at 1.61 Å and 1 Mg at 2.05 Å, where O had 1 P at 1.55 Å and 1 Mg at 2.04 Å, and lies 0.3 Å off the site. At a charge of −1, with one unpaired electron and 70% of the atoms' spin on one C, it has 1 P at 1.67 Å and 1 Mg at 2.11 Å, where O had 1 P at 1.55 Å and 1 Mg at 2.04 Å, and lies 0.3 Å off the site. At a charge of +1, with one unpaired electron and 67% of the atoms' spin on one C, it has 1 N at 1.46 Å and 1 Mg at 2.09 Å, where O had 1 P at 1.55 Å and 1 Mg at 2.04 Å (of which 1 P is now 1.81 Å away), and lies 1.1 Å off the site. At a charge of +2, it has 1 N at 1.32 Å and 1 Mg at 2.09 Å, where O had 1 P at 1.55 Å and 1 Mg at 2.04 Å (of which 1 P is now 1.88 Å away), and lies 1.1 Å off the site, and one N atom has moved 0.7 Å towards the defect's site.", "At a charge of 0 it or the atoms near it can rearrange, but the best such structure that was found misses being stable by 0.45 eV where it comes nearest: it has 1 N at 1.64 Å, 1 P at 1.71 Å and 1 Mg at 2.02 Å, where O had 1 P at 1.55 Å and 1 Mg at 2.04 Å, and lies 1.1 Å off the site.", "The following capture's numbers are only for information, and aren't settled, since the energy of one of its two charges isn't. At a charge of +1 the defect can capture an electron from the conduction-band bottom, which frees 3.31 eV. The atoms then rearrange, by 10.3 amu^½ Å in mass-weighted distance, and give 1.19 eV to phonons, so the emission peaks at 2.12 eV. Of that relaxation, 0.32 eV is the correction for the cell's size, mostly for the ions' polarisation beyond it. The motion and its forces are only those within the cell. An atom moves by 1.5 Å or more, so that distance is too long if a like site lies nearer. By the forces that set off that motion, the phonons' mean energy is 99 meV, and so the Huang–Rhys factor is 12. That makes the band 0.81 eV wide at half its height in the cold, and 0.82 eV at 300 K. The two states' parabolas cross 0.94 eV up, which is the classical barrier to capture without light. Any error in HSE06's gap passes into these energies. This capture is at the level (+1/0), 2.31 eV above the valence-band top and 3.31 eV below the conduction-band bottom. That isn't among the levels above, since the state at a charge of 0 misses being stable by 0.45 eV where it comes nearest. In that state, it has 1 N at 1.64 Å, 1 P at 1.71 Å and 1 Mg at 2.02 Å, where O had 1 P at 1.55 Å and 1 Mg at 2.04 Å, and lies 1.1 Å off the site.", "The closed shell at a charge of 0 came out unstable beside a stable open one, from whose structure it wasn't started. So a lower form or spin of it may have been missed, and its energy and levels aren't settled.", "These numbers aren't settled, and are only for information. The charges that came out stable are +2, +1, −1 and −2. With the Fermi level at the valence-band top, the formation energy came out at 4.95 eV at a charge of 0. Counted from the valence-band top, the runs put the level (+1/−1) at 1.86 eV.", "N₂ and O₂ are taken as no richer than at 1000 K and 1 bar, and all else is at 0 K. With the Fermi level less than 0.72 eV below the conduction-band bottom its energy is below zero, so it would form until it had pushed the Fermi level back.", "Only the nearest neighbours are listed, so longer bonds may be left out. HSE06 often makes so wide a gap too narrow, by a few tenths of an eV or, in the widest, by over 2 eV, so levels may lie further from one edge or both than is given, and one just inside the true gap may be missed. The edges' error also passes into the formation energies of charged states, and of those with a shallow or localised carrier."]}, "run_times": {"this_property": ["Our DFT code, r²SCAN single point (48 atoms, 18 k-points): 12 s on 16 vCPUs (Intel Xeon).", "Our DFT code, HSE06 single point with band energies (48 atoms, 8 k-points, bands at 1 k-point): 92 s on 16 vCPUs (AMD EPYC).", "Our DFT code, r²SCAN single point with band energies (48 atoms, 36 k-points, bands at 4 k-points): 18 s on 16 vCPUs (Intel Xeon).", "Our DFT code, r²SCAN DFPT Γ-point phonons, permittivity and Born charges with their ground state (48 atoms, 18 k-points, further k-points of its own for the field's response): 2.3 min on 16 vCPUs (AMD EPYC).", "pydefect, finite-size charge corrections, 19 runs: 2 to 3 s each on 4 vCPUs (AMD EPYC), summing to 42 s.", "Our DFT code, r²SCAN single point, 6 runs (96 atoms, 1 k-point): from 19 s (charged cell) to 2.7 min (spin-polarised, charged cell) on 4 vCPUs (Intel Xeon), summing to 6.8 min.", "Its runs, timed or not, include those on the perfect crystal, and any on an element, but not those behind its hull of competing phases."]}}